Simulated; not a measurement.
{"formula": "Cd4TeSe3", "space_group": "P-43m", "property": "piezoelectric response", "method": {"name": "r²SCAN+rVV10, from the Berry phases and stresses of strained cells, the Born charges and the vibrations at Γ, at 0 K, with the response to a field in r²SCAN", "program": "dft", "known_error": "In our tests of r²SCAN on three crystals like wurtzite, d₃₃ was 2 to 20% from the measured one, and a soft crystal's coefficients, or those whose electrons' and atoms' parts largely cancel, can be much further off."}, "notes": ["The coefficients are the independent ones of one domain, in Voigt's notation, with x along a and y in the plane of a and b. e is for a held strain, and d for a free crystal.", "The values leave out spin–orbit coupling.", "The remaining notes are on the crystal's structure and ground state.", "Without spin–orbit coupling, a narrow gap in r²SCAN+rVV10 of a compound of Sb, Te, Hg or Tl can be too wide as well as too narrow.", "With spin–orbit coupling a gap in r²SCAN+rVV10 is usually too narrow, so it needn't be nearer the real one than the gap without."], "caution": "Some of these results are doubtful; see the notes after them.", "values": {"largest_longitudinal_e_C_per_m2": 0.2, "largest_longitudinal_d_pC_per_N": 5.0, "largest_shear_d_pC_per_N": 8.6, "size_of_hydrostatic_d_pC_per_N": 0.0, "largest_longitudinal_g_mV_m_per_N": 54.2, "largest_thickness_coupling_k2_percent": 0.6, "largest_shear_thickness_coupling_k2_percent": 1.7, "largest_clamped_film_e31f_C_per_m2": 0.2, "largest_harvesting_figure_GPa": 0.4, "e_C_per_m2": {"e14": -0.18}, "d_pC_per_N": {"d14": -8.6}, "elastic_constants_GPa": {"C11": 61.5, "C12": 45.7, "C44": 20.6}}, "structure": {"cell": {"a": 6.206}, "sites": [["Cd", "4e", 0.2589, 0.2589, 0.2589], ["Te", "1a", 0, 0, 0], ["Se", "3c", 0, 0.5, 0.5]], "relaxed_in": "r²SCAN+rVV10", "starting_structure": "an ordered model of a disordered alloy, made by putting other elements into a structure from the Materials Project or the Crystallography Open Database and relaxing it with the learned potential PET-OMat"}, "ground_state": {"method": "r²SCAN+rVV10", "program": "dft", "energy_above_hull_meV_per_atom": 11, "magnetic_order": "none"}, "notes_on_the_results": {"notes": ["The longitudinal e is largest in size along [111], at −0.20 C/m². Of that, +0.74 comes from the electrons with the atoms held, and −0.94 from the atoms' shifts.", "A plate's most nearly longitudinal thickness vibration has a coupling k² of up to 0.6%, with the plate's normal along [111]. Along it, the static permittivity with the cell held is 10.2, and the stiffness against stretching is 78 GPa. A shear thickness vibration's k² is up to 1.7%, with the normal along [110]. Its motion is along (x, y, z) = (0.00, 0.00, 1.00), with an e of 0.18 C/m² in size and a stiffness at zero field of 20.6 GPa. The static permittivity along that normal is 10.2.", "In a film that its substrate holds in the plane, the transverse coefficient e₃₁,f, which is the charge on its faces for a stretch in the plane, is up to 0.20 C/m² in size, with the film's normal along [111]. With that normal, e₃₁,f is +0.20 C/m² for any stretch in the plane. Of the +0.20, −0.72 comes from the electrons with the atoms held, and +0.92 from the atoms' shifts. The harvesting figure e₃₁,f²/ε is up to 0.4 GPa, with the normal along [111], where the film's relative permittivity is 10.2.", "In size, the largest longitudinal d is 5.0 pC/N, along [111]. The largest voltage coefficient g of a plate with electrodes on its faces, which is d over the free crystal's permittivity, both along its normal, is 54.2 mV m/N, along [111]. The largest shear coefficient of any cut is 8.6 pC/N in size, with the field along [001], and the shear in the plane normal to the field. The crystal isn't polar, so an equal pressure on all sides gives no polarisation.", "The electrons' and the atoms' parts largely cancel, so e and the figures that follow from it are rough."]}, "run_times": {"this_property": ["r²SCAN+rVV10 finite-difference Γ-point phonons with their ground state (8 atoms, 5×5×5 k-mesh): 31 s on 16 vCPUs (AMD EPYC).", "r²SCAN DFPT permittivity and Born charges with their ground state (8 atoms, 5×5×5 k-mesh, 7×7×7 k-mesh for the density and further k-points of its own for the field's response): 64 s on 16 vCPUs (AMD EPYC).", "r²SCAN+rVV10 single point with Berry-phase polarisation, 3 runs (8 atoms, 8×8×8 k-mesh): 24 to 66 s each on 16 vCPUs (AMD EPYC), summing to 2.3 min.", "Together these used 63 vCPU-minutes."]}}